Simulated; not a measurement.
{"formula": "Cu3In2GaSe6", "space_group": "C2", "property": "point defect", "of": {"defect": "In on Cu's site", "site": ["Cu", "2b", 0, 0.2508, 0.5]}, "method": {"name": "r²SCAN supercell at one k-point, searched from several starting structures in PBEsol, corrected for its size, and set against HSE06's band edges", "program": "VASP 6.6.1, with our DFT code for the band edges and the permittivity, and pydefect 0.10.1 for the correction"}, "notes": ["The remaining notes are on the crystal's structure and ground state.", "r²SCAN puts Cu's and Ag's filled d levels too high, so such a compound's gap is typically 0.6 to 1.1 eV too narrow, and can close."], "caution": "Some of these results are doubtful; see the notes after them.", "structure": {"cell": {"a": 8.107, "b": 11.491, "c": 12.828, "beta": 108.41}, "sites": [["Cu", "2a", 0, 0, 0], ["Cu", "2b", 0, 0.2508, 0.5], ["Cu", "4c", 0.1661, 0.502, 0.3288], ["Cu", "4c", 0.1717, 0.7517, 0.8412], ["In", "2a", 0, 0.501, 0], ["In", "2b", 0, 0.7516, 0.5], ["In", "4c", 0.1656, 1.0014, 0.3295], ["Ga", "4c", 0.1659, 0.2509, 0.8318], ["Se", "4c", 0.0745, 0.6287, 0.6802], ["Se", "4c", 0.0765, 0.8686, 0.1552], ["Se", "4c", 0.089, 0.3692, 0.1752], ["Se", "4c", 0.0968, 0.1321, 0.6652], ["Se", "4c", 0.2306, 0.3798, 0.4897], ["Se", "4c", 0.2326, 0.1303, -0.0034]], "relaxed_in": "r²SCAN", "starting_structure": "a calculated one from the Materials Project"}, "values": {"host_band_gap_eV": 0.95, "stable_charges": [2, 1, 0], "further_charges_may_be_stable": true, "transition_levels": [{"charges": "+2/+1", "above_valence_band_eV": 0.92, "below_conduction_band_eV": 0.03, "kind": "shallow donor"}, {"charges": "+1/0", "above_valence_band_eV": 0.94, "below_conduction_band_eV": 0.01, "kind": "shallow donor"}], "formation_energy_with_fermi_level_at_valence_band_top_eV": {"+2": -0.44, "+1": 0.48, "0": 1.43}, "formation_energy_with_fermi_level_in_mid_gap_eV": 0.51, "growth_for_these_energies": {"favours_the_defect": "most", "chemical_potentials_from_elements_at_0_K_eV": {"In": -0.49, "Cu": 0.0}, "in_equilibrium_with": ["solid CuInSe₂ from the Materials Project", "solid InSe from the Materials Project"]}, "opposite_growth": {"chemical_potentials_from_elements_at_0_K_eV": {"In": -1.76, "Cu": -0.48}, "in_equilibrium_with": ["solid CuGaSe₂ from the Materials Project", "solid CuInSe₂ from the Materials Project", "solid Cu₂GaSe₃ from OQMD"], "adds_to_formation_energy_eV": 0.79}}, "ground_state": {"method": "r²SCAN", "program": "our DFT code", "energy_above_hull_meV_per_atom": 4, "magnetic_order": "none"}, "notes_on_the_results": {"notes": ["Charges from +2 to 0 were calculated, in a supercell of 72 atoms whose images lie 11.5 Å apart. There, at one mean-value k-point, away from Γ, VASP relaxed 14 defect structures with PBEsol, and then, with r²SCAN, the best at each charge that the defect held. A relaxation stops, often at its first step in the second functional, once it is predicted to gain under 4 meV more in the first or 8 meV in the second, and that gain is counted. One that runs out of steps may have up to 50 meV left. The size correction (after Kumagai and Oba) uses a static permittivity of 11.7 to 12.3 by axis, from our DFT code's perturbation theory with r²SCAN. That functional gives this crystal a direct gap of only 0.20 eV, so the permittivity is a rough one, from a coarse k-mesh that avoids the points of high symmetry. Of three sites it is on the one that is lowest at a charge of +2, by 0.02 and 0.04 eV in PBEsol. Its other charges were started only there, and on another site its levels may differ. Of the four sites that Cu has, only three were calculated.", "Aligned by the mean electrostatic potential, HSE06's valence-band top lies 0.58 eV below r²SCAN's, and its conduction-band bottom 0.17 eV above r²SCAN's, whose gap is 0.20 eV with the supercell's settings. Unless it is said below, a deep level stays put while those edges move, so its depth changes by that edge's shift.", "The level (+2/+1) is shallow: no deeper state of its electron was found by a search that began in PBEsol, and a hydrogen-like model with a calculated band mass of 0.079 free-electron masses binds it by roughly 0.03 eV. The level (+1/0) is shallow: no deeper state of its electron was found by a search that began in PBEsol, and a hydrogen-like model with a calculated band mass of 0.079 free-electron masses binds it by under 0.01 eV.", "At a charge of +2, it has 4 Se at 2.62 Å, where Cu had 4 Se at 2.43 Å.", "At a charge of 0 it or the atoms near it can rearrange, but the best such structure that was found misses being stable by 0.32 eV where it comes nearest: it has 4 Se at 2.77 to 3.25 Å, 2 In at 3.19 to 3.32 Å and 1 Cu at 3.37 Å, where Cu had 4 Se at 2.43 Å, and lies 1.1 Å off the site.", "These energies put the crystal 4 meV per atom above its competing phases of other formulas, which is within the functional's error, so it is taken as level with them, which narrows the chemical potentials' range or fixes them.", "No run was made at a negative charge, since the search stops where PBEsol shows no level of the defect's own for more electrons, so such a state isn't ruled out.", "With the Fermi level less than 0.22 eV above the valence-band top its energy is below zero, so it would form until it had pushed the Fermi level back.", "With so narrow a gap in r²SCAN the bands are far from parabolic, so the band mass is rough, and so is a shallow level's depth. Only the nearest neighbours are listed, so longer bonds may be left out."], "on_the_method": {"known_error": "This sort of defect wasn't checked systematically, but donors' levels deeper than 0.1 eV were 0.4 eV from measured ones on average, and anion vacancies' 0.6 eV; formation energies were 0.5 eV off for Schottky and Frenkel pairs, nearly all in halides, and a like calculation of neutral oxygen vacancies was 0.8 eV off."}}, "run_times": {"this_property": ["Our DFT code, r²SCAN single point (24 atoms, 18 k-points): 31 s on 4 vCPUs (AMD EPYC).", "Our DFT code, HSE06 single point, 2 runs (24 atoms, 30 k-points): 5.0 to 5.2 min each on 32 vCPUs (AMD EPYC).", "Our DFT code, HSE06 single point with band energies (24 atoms, 30 k-points, bands at 5 k-points): 8.4 min on 32 vCPUs (AMD EPYC).", "Our DFT code, r²SCAN single point with band energies (24 atoms, 45 k-points, bands at 4 k-points): 22 s on 16 vCPUs (AMD EPYC).", "Our DFT code, r²SCAN DFPT permittivity and Born charges with their ground state (24 atoms, 18 k-points): 20 min on 16 vCPUs (AMD EPYC).", "Our DFT code, r²SCAN DFPT Γ-point phonons with their ground state (24 atoms, 18 k-points): 3.8 min on 16 vCPUs (AMD EPYC).", "pydefect, finite-size charge corrections, 16 runs: 2 to 4 s each on 4 vCPUs (AMD EPYC), summing to 47 s.", "Its runs, timed or not, include those on the perfect crystal, and any on an element, but not those behind its hull of competing phases."]}}